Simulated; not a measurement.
{"formula": "NaBaFeAmO6", "space_group": "F-43m", "property": "effective masses", "method": {"name": "r²SCAN+U without spin–orbit coupling or phonons, as the bare bands' conductivity masses, averaged over each edge's carriers at 300 K", "program": "The DFT code and BoltzTraP2 26.3.1"}, "notes": ["The distance to the next band is the least at one k-point, among the states within 0.1 eV of the edge.", "The masses are averaged over magnetic domains.", "A density-of-states mass is that of one band with both spins which would hold as many carriers.", "The moments are held in their order, which a real crystal may have lost at 300 K. Another order, even of nearly the same energy, can halve or double a heavy mass.", "These masses can depend strongly on the U, and with the same U two codes differed by a quarter in one of our tests. Real carriers in such a crystal may hop as small polarons, which are left out.", "In reality an actinide's 5f bands are much changed by spin–orbit coupling and by correlation, which are left out, so the figures for any edge that is made of them are only a rough guide.", "Coordinates of k are in the reciprocal axes of the conventional cell.", "The remaining notes are on the crystal's structure and ground state.", "Nearly all the compounds of Am from which the hull is built are copies of like elements' compounds, so a missing competing phase is likelier than usual.", "A partly filled 5f shell has several states in r²SCAN, and a calculation can end in one that is up to 0.1 eV per atom above the lowest, with another gap and another ranking of the magnetic orders. In our tests against measurement, r²SCAN bound trivalent americium too weakly, by about 0.8 eV for each Am atom, and tetravalent by 0.4. So it can make americium divalent where it really isn't.", "The ground state's moments on americium are the spins alone, without the orbital moments that spin–orbit coupling brings. In trivalent americium, the usual kind, the orbital moment cancels the spin, so americium may really have no moment.", "r²SCAN puts the filled 5f levels of americium too high and the empty ones too low, so the real gap may be much wider than r²SCAN's, as it was by 1.5 to 2 eV in our tests of three dioxides.", "r²SCAN+U can choose the wrong magnetic order, or give one to a crystal that really has none."], "caution": "Some of these results are doubtful; see the notes after them.", "structure": {"cell": {"a": 8.146}, "sites": [["Na", "4a", 0, 0, 0], ["Ba", "4b", 0.5, 0.5, 0.5], ["Fe", "4c", 0.25, 0.25, 0.25], ["Am", "4d", 0.75, 0.75, 0.75], ["O", "24g", 0.0049, 0.25, 0.25]], "relaxed_in": "r²SCAN+U (U = 2.5 eV on Fe)", "starting_structure": "a guess, made by putting other elements into another crystal's structure, with its cell estimated from like compounds, by learned potentials and a fit to DFT's volumes"}, "values": {"electron_mass_mₑ": 6.9, "electron_density_of_states_mass_mₑ": 6.3, "effective_density_of_conduction_states_at_300_K_per_cm3": 4e+20, "conduction_bottom_at": "X", "distance_to_the_next_conduction_band_of_its_spin_eV": 0.55, "distance_to_the_conduction_bottom_of_the_other_spin_eV": 1.56, "hole_mass_mₑ": 5.9, "hole_density_of_states_mass_mₑ": 10, "effective_density_of_valence_states_at_300_K_per_cm3": 8.5e+20, "valence_top_at": "near k = (0.4, 0.4, 0)", "distance_to_the_next_valence_band_of_its_spin_eV": 0.0, "distance_to_the_valence_top_of_the_other_spin_eV": 0.47}, "ground_state": {"method": "r²SCAN+U", "program": "dft", "energy_above_hull_meV_per_atom": 64, "magnetic_order": "ferromagnetic"}, "notes_on_the_results": {"notes": ["HSE06 puts the conduction bottom at L, so the electrons' masses may differ from these.", "HSE06 puts the valence top at X, so the holes' masses may differ from these.", "The gap of these bands, 0.42 eV, is well under HSE06's, 1.61, so their edges may be other states than the real ones, or have other shapes.", "The real crystal may be a metal, without these band edges.", "The remaining notes are on the crystal's structure and ground state.", "A distortion to a lower symmetry strains the crystal by up to 0.4% and shifts atoms by up to 0.07 Å, which is averaged out in the structure that is given."], "on_the_method": {"known_error": "We have no test on magnets or on bands as narrow as its electrons' and holes', whose masses depend strongly on the functional and the U, and whose real carriers often hop as small polarons."}}, "run_times": {"this_property": ["r²SCAN+U single point with band energies, 3 runs (10 atoms, 7×7×7 k-mesh, spin-polarised): from 81 s (bands at 6 k-points) to 2.2 min (bands at 1 k-point) on 4 vCPUs (Intel Xeon), summing to 5.7 min.", "r²SCAN+U single point with band energies, 3 runs (10 atoms, 7×7×7 k-mesh, spin-polarised): from 31 s to 79 s (both of those: bands at 320 k-points) on 16 vCPUs, summing to 2.9 min.", "BoltzTraP2, band interpolation and Boltzmann transport (10 atoms, 8 bands, 247 irreducible k-points): 9 s on 4 vCPUs (AMD EPYC).", "Together these used 70 vCPU-minutes."]}}